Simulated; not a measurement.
{"formula": "K4La3ScTe8", "space_group": "R-3m", "property": "relaxed structure and formation energy", "method": {"name": "r²SCAN+rVV10", "program": "dft"}, "notes": ["A learned potential took the relaxation's first steps, and DFT finished it. No distortion of lower symmetry was looked for, except any that an order of spins or orbitals brings, so the crystal may be unstable against one.", "The values with spin–orbit coupling rest on a further run, with no atom moved. All the others leave it out.", "The hull is built from a list of measured and predicted phases of these elements, in the same method. Most of those were relaxed by a learned potential and then loosely by DFT, which in a few left the potential's cell as it was.", "In our tests the cohesive energies of 22 transition metals missed by 0.4 eV per atom on average, and a compound carries its elements' errors in proportion.", "A label such as K1 counts that element's sites, in the structure's order.", "The formation energy is relative to bcc K, double hcp La, hcp Sc (ferromagnetic in r²SCAN+rVV10, unlike the real metal; the moments lower that metal by about 40 meV per Sc atom) and trigonal Te.", "Our list of phases has no other structure of this formula, so none was compared.", "The gap in r²SCAN+rVV10 is typically 20 to 30% too narrow, by our tests.", "With spin–orbit coupling a gap in r²SCAN+rVV10 is usually too narrow, so it needn't be nearer the real one than the gap without."], "caution": "Some of these results are doubtful; see the notes after them.", "structure": {"cell": {"a": 9.179, "c": 24.264}, "sites": [["K", "3a", 0, 0, 0], ["K", "9e", 0.5, 0, 0], ["La", "9d", 0.5, 0, 0.5], ["Sc", "3b", 0, 0, 0.5], ["Te", "6c", 0, 0, 0.2413], ["Te", "18h", 0.1566, 0.8434, 0.5707]], "relaxed_in": "r²SCAN+rVV10", "before_relaxation": {"source": "a calculated one from the Alexandria database", "space_group": "R-3m", "cell": {"a": 9.239, "c": 24.67}, "sites": [["K", "3a", 0, 0, 0], ["K", "9e", 0.5, 0, 0], ["La", "9d", 0.5, 0, 0.5], ["Sc", "3b", 0, 0, 0.5], ["Te", "6c", 0, 0, 0.2399], ["Te", "18h", 0.1566, 0.8434, 0.5693]]}}, "values": {"formation_energy_eV_per_atom": -1.659, "energy_above_hull_meV_per_atom": 21, "cohesive_energy_eV_per_atom": 4.2, "band_gap_eV": 1.59, "density_g_per_cm3": 4.61, "volume_Å3_per_atom": 36.88, "magnetic_order": "none", "formation_energy_with_spin_orbit_eV_per_atom": -1.653, "band_gap_with_spin_orbit_eV": 1.33, "dimensions_of_bonding": 3, "is_polar": false, "nearest_neighbours_Å": {"Sc–Te": 3.02, "La–Te": 3.21, "K–Te": 3.46}, "neighbours": {"K1": "6 Te at 3.65 Å [KTe₆ octahedron, angles 84 to 96°]", "K2": "6 Te (2 at 3.46 and 4 at 3.47 Å) [KTe₆ octahedron, angles 77 to 103°]", "La": "6 Te (2 at 3.21 and 4 at 3.23 Å) [LaTe₆ octahedron, angles 82 to 98°]", "Sc": "6 Te at 3.02 Å [ScTe₆ octahedron]", "Te1": "3 La at 3.21 Å and 3 K at 3.46 Å", "Te2": "1 Sc at 3.02 Å, 2 La at 3.23 Å and 3 K (2 at 3.47 and 1 at 3.65 Å)"}, "lowest_mixture_of_other_formulas": [{"formula": "KLaTe2", "space_group": "R-3m", "share_of_atoms": 0.75, "formation_energy_eV_per_atom": -1.745, "structure_is_from": "the Materials Project"}, {"formula": "KScTe2", "space_group": "R-3m", "share_of_atoms": 0.25, "formation_energy_eV_per_atom": -1.485, "structure_is_by_analogy": true}], "energy_above_that_mixture_meV_per_atom": 21}, "notes_on_the_results": {"notes": ["Through its 6 Te, La shares edges with 4 La and 2 Sc. Through its 6 Te, Sc shares edges with 6 La. That count leaves out K.", "No moments survive from a start with parallel spins.", "Whether the band gap is direct is left open, since the calculated cell is nearly 4 copies of a smaller one, whose bands it folds together."], "on_the_method": {"known_error": "On compounds with a large volume per atom in our tests, it missed measured formation enthalpies by 0.06 eV per atom and volumes by 1.7% on average. Its competing phases and elements may have used any of our builds. Put on one zero, their energies agreed within 0.13 meV per atom in nine of ten, but about one magnetic run in fifty ended in another state."}}, "run_times": {"relaxation_and_ground_state": ["The learned potential PET-MAD, first guess at the structure, which DFT may not use (16 atoms): 9 s on 4 vCPUs (Intel Xeon).", "r²SCAN+rVV10 single point, 2 runs (16 atoms, 16 k-points): 10 s and 19 s (spin-polarised) on 4 vCPUs (Intel Xeon).", "r²SCAN+rVV10 relaxation, 2 runs (16 atoms): 9 s (4×4×4 k-mesh, 2 steps) and 13 s (16 k-points, 5 steps) on 16 vCPUs (Intel Xeon).", "r²SCAN+rVV10 single point with band energies (16 atoms, 16 k-points, bands at 30 k-points): 16 s on 16 vCPUs (Intel Xeon).", "r²SCAN+rVV10 single point with band energies (16 atoms, 16 k-points, bands at 7 k-points): 14 s on 4 vCPUs (Intel Xeon).", "r²SCAN+rVV10+SOC single point with band energies, 2 runs (16 atoms, 16 k-points): 27 s (with a search for the band edges over many further k-points) and 28 s (bands at 7 k-points) on 16 vCPUs (Intel Xeon).", "Together these used 28 vCPU-minutes."]}}